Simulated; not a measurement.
{"formula": "GeS2", "space_group": "Fdd2", "property": "relaxed structure and ground state", "method": {"name": "PBE", "program": "VASP 6.6.1", "in_general": "The crystal is relaxed with density functional theory in VASP, a plane-wave PAW code, using PBE, a GGA functional, with spin. DFT starts from a learned potential's guess (PET-MAD or PET-OMat) where that lies near the starting structure, and from the starting structure too where the guess goes far. A few collinear magnetic orders are tried wherever a moment survives, and the relaxation keeps the starting symmetry unless such an order lowers it. All this is at 0 K, for perfectly ordered crystals, without zero-point energy, spin–orbit coupling, a Hubbard U or long-range dispersion forces. VASP gives the energies, forces and stresses, and our own optimiser moves the atoms and the cell, with the stress corrected for the finite cutoff."}, "structure": {"cell": {"a": 11.055, "b": 23.033, "c": 8.385}, "sites": [["Ge", "8a", 0, 0, 0], ["Ge", "16b", 0.1104, 0.1132, 0.2327], ["S", "16b", 0.0447, 0.4283, 0.3268], ["S", "16b", 0.091, 0.3719, 0.7424], ["S", "16b", 0.0859, 0.2747, 0.3942]], "relaxed_in": "PBE", "starting_structure": "a calculated one from the Materials Project", "before_relaxation": {"space_group": "Fdd2", "cell": {"a": 11.668, "b": 22.674, "c": 7.262}, "sites": [["Ge", "8a", 0, 0, 0], ["Ge", "16b", 0.1211, 0.1128, 0.2565], ["S", "16b", 0.0483, 0.4265, 0.3112], ["S", "16b", 0.0655, 0.3714, 0.795], ["S", "16b", 0.0912, 0.2724, 0.4061]]}}, "values": {"volume_Å3_per_atom": 29.65, "density_g_per_cm3": 2.55, "formation_energy_eV_per_atom": -0.331, "band_gap_eV": 2.23, "least_direct_gap_eV": 2.29, "magnetic_order": "none"}, "notes_on_the_results": {"notes": ["Relaxed GeS₂: space group Fdd2, 18 atoms in the primitive cell, 29.65 Å³ per atom, 2.55 g/cm³", "Neighbours: Ge1 has 4 S at 2.25 Å [GeS₄ tetrahedron, angles 100 to 115°]. Ge2 has 4 S at 2.25 Å [GeS₄ tetrahedron, angles 101 to 114°]. S1 has 2 Ge at 2.25 Å (102° apart). S2 has 2 Ge at 2.25 Å (102° apart). S3 has 2 Ge at 2.25 Å (101° apart). The shortest Ge–Ge distance is 3.48 Å.", "DFT ends in this structure from a learned potential's guess, which lay near the starting structure.", "Formation energy: −0.331 eV per atom, from Ge (space group Fd-3m) and orthorhombic S₈ (space group Fddd).", "Magnetism: no moments survive from a start with parallel spins.", "Band gap (PBE): 2.23 eV, indirect, from a point near k = (0.5, 0, 0) to Γ. At their nearest, the two edges' k-points lie 0.28 Å⁻¹ apart. The least direct gap is 2.29 eV, at Γ. Here k is in the reciprocal axes of the conventional cell."]}, "run_times": {"this_calculation": ["The learned potential PET-MAD, first guess at the structure, which DFT may not use (18 atoms): 12 s on 4 vCPUs (AMD EPYC).", "VASP, PBE single point, 2 runs (18 atoms): 46 s (15 k-points, spin-polarised, light settings) and 74 s (48 k-points) on 32 vCPUs (AMD EPYC).", "The learned potential PET-OMat, finite-difference Hessian to precondition DFT's relaxation, 2 runs (18 atoms): 8 to 11 s each on 4 vCPUs (AMD EPYC).", "VASP, PBE relaxation, 2 runs (18 atoms, 15 k-points): 2.4 min (5 steps) and 4.4 min (11 steps) on 32 vCPUs (AMD EPYC).", "VASP, PBE single point with band energies (18 atoms, 25 k-points, bands at 65 k-points): 2.4 min on 32 vCPUs (Intel Xeon).", "Together these used 6.0 vCPU-hours."]}}